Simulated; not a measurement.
{"formula": "Pr2CoPtO6", "space_group": "P2_1/c", "property": "magnetic ground state among collinear orders", "method": {"name": "r²SCAN+U (U = 2.3 eV on Co)", "program": "our DFT code", "known_error": "On oxides and halides with a U in our tests, it told rightly whether a magnet has a net moment or is an antiferromagnet in 158 of 184, missed measured ordered moments by 0.3 μB on average, and gave an order to 10 of 11 that really have none. Its competing phases and elements may have used one too. Put on one zero, their energies agreed within 0.13 meV per atom in nine of ten, but about one magnetic run in fifty ended in another state."}, "notes": ["The moments are spins alone, and a site's is that within a sphere whose radius is about 0.4 of its atom's shortest bond.", "The values with spin–orbit coupling rest on a further run, with no atom moved and the spins started along c. All the others leave it out. That run, and the one without it on the same k-points, are VASP's in r²SCAN+U, since our DFT code can't add it with our PAW files that hold 4f electrons in the core. VASP's hold them there too.", "Pr is calculated as trivalent, with its 4f electrons held in the core, so their moment and levels are left out. Its PAW file is pslibrary's, regenerated with an added f projector that was set by agreement with VASP.", "Pr's filled 4f level can really lie above the anions' bands, and narrow the gap greatly.", "VASP's runs for spin–orbit coupling didn't start from the ground state's filling of the orbitals, and with a U they may have ended in others.", "In our tests on oxides, the gap in r²SCAN with a U missed measured ones by 0.5 eV on average, and was about as often too wide as too narrow.", "The ground state's values with spin–orbit coupling are our DFT code's without it, plus the changes that VASP finds in r²SCAN+U, since our DFT code can't add it with our PAW files that hold 4f electrons in the core."], "caution": "Some of these results are doubtful; see the notes after them.", "structure": {"cell": {"a": 5.492, "b": 5.784, "c": 9.585, "beta": 124.94}, "sites": [["Pr", "4e", 0.2671, 0.0617, 0.7501], ["Co", "2a", 0, 0, 0], ["Pt", "2d", 0.5, 0, 0.5], ["O", "4e", 0.1574, 0.0275, 0.2515], ["O", "4e", 0.2492, 0.6983, 0.0478], ["O", "4e", 0.3561, 0.2073, 0.0502]], "relaxed_in": "r²SCAN+U (U = 2.3 eV on Co)", "starting_structure": "a calculated one from the Open Quantum Materials Database"}, "values": {"magnetic_order_without_4f_moments": "antiferromagnetic", "kind_of_order_is_decided_in_this_method": true, "net_moment_without_4f_moments_μB_per_formula_unit": 0.0, "site_moments_without_4f_moments_μB": {"Co": [2.55, -2.55]}, "with_spin_orbit": {"sizes_of_spin_moments_without_4f_moments_μB": {"Co": 2.57}}, "without_it_on_the_same_k_points": {"sizes_of_spin_moments_without_4f_moments_μB": {"Co": 2.57}}, "list_of_orders": [{"order": "the ground state's order (spins opposed in all of the Co–Co pairs at 5.49 Å, half at 5.60 Å and none at 5.78 Å)", "energy_meV_per_magnetic_atom": -1.8}, {"order": "spins opposed in none of the Co–Co pairs at 5.49 Å, half at 5.60 Å and all at 5.78 Å", "energy_meV_per_magnetic_atom": -1.3}, {"order": "parallel spins", "energy_meV_per_magnetic_atom": 0}, {"order": "spins opposed in all of the Co–Co pairs at 5.49 Å, half at 5.60 Å and all at 5.78 Å", "energy_meV_per_magnetic_atom": 0.6}]}, "ground_state": {"method": "r²SCAN+U", "program": "our DFT code", "energy_above_hull_meV_per_atom": 0}, "notes_on_the_results": {"notes": ["By their coarse meshes of k-points, the list's energies can be several meV off.", "Spins are opposed in all of the Co–Co pairs at 5.49 Å and in half at 5.60 Å. The spins form alternating (100) layers, 4.5 Å apart.", "This is the lowest state found from nine collinear starts. The list's distances and energies, per Co, are from rougher runs with fewer k-points, on the structure relaxed from parallel spins. With the full k-points, and relaxed only where that promised a gain, this state lies 1.8 meV per Co below parallel spins. Relaxing this order promised next to no gain, so its structure is the one to which the parallel start relaxed. The list leaves out further states, from +0.8 up.", "The electrons with a U may settle in several states, and this is the lowest that a search found in this cell."]}}